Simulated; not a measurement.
{"formula": "NaCuCd2F8", "space_group": "Cmmm", "property": "relaxed structure and formation energy", "method": {"name": "r²SCAN", "program": "dft", "known_error": "On oxides and halides in our tests, it missed measured formation enthalpies by 0.07 eV per atom and volumes by 1% on average. Its competing phases and elements may have used any of our builds. Put on one zero, their energies agreed within 0.13 meV per atom in nine of ten, but about one magnetic run in fifty ended in another state."}, "notes": ["A learned potential took the relaxation's first steps, and DFT finished it. No distortion of lower symmetry was looked for, except any that an order of spins or orbitals brings, so the crystal may be unstable against one.", "The hull is built from a list of measured and predicted phases of these elements, in the same method. Most of those were relaxed by a learned potential and then loosely by DFT, which in a few left the potential's cell as it was.", "In our tests the cohesive energies of 22 transition metals missed by 0.4 eV per atom on average, and a compound carries its elements' errors in proportion.", "A label such as F1 counts that element's sites, in the structure's order.", "The formation energy is relative to bcc Na, fcc Cu, hcp Cd and F₂ molecules.", "Our list of phases has no other structure of this formula, so none was compared.", "Its gap is called direct or indirect in the zone of the magnetic cell, which is twice as large as the crystal's primitive cell and folds its bands.", "r²SCAN can choose the wrong magnetic order, or give one to a crystal that really has none."], "caution": "Some of these results are doubtful; see the notes after them.", "structure": {"cell": {"a": 6.941, "b": 6.958, "c": 6.798}, "sites": [["Na", "2a", 0, 0, 0], ["Cu", "2d", 0, 0, 0.5], ["Cd", "4l", 0, 0.5, 0.2531], ["F", "4g", 0.3075, 0, 0], ["F", "4h", 0.2771, 0, 0.5], ["F", "8n", 0, 0.184, 0.2955]], "relaxed_in": "r²SCAN", "before_relaxation": {"source": "a calculated one from the Alexandria database", "space_group": "Cmmm", "cell": {"a": 7.072, "b": 7.075, "c": 6.917}, "sites": [["Na", "2a", 0, 0, 0], ["Cu", "2d", 0, 0, 0.5], ["Cd", "4l", 0, 0.5, 0.2526], ["F", "4g", 0.308, 0, 0], ["F", "4h", 0.2789, 0, 0.5], ["F", "8n", 0, 0.1841, 0.2936]]}}, "values": {"formation_energy_eV_per_atom": -2.291, "energy_above_hull_meV_per_atom": 33, "cohesive_energy_eV_per_atom": 3.47, "band_gap_eV": 1.62, "gap_is_direct": true, "least_direct_gap_eV": 1.62, "density_g_per_cm3": 4.69, "volume_Å3_per_atom": 13.68, "magnetic_order": "antiferromagnetic", "kind_of_order_is_decided_in_this_method": true, "net_moment_μB_per_formula_unit": 0.0, "dimensions_of_bonding": 3, "is_polar": false, "nearest_neighbours_Å": {"Cu–F": 1.89, "Na–F": 2.13, "Cd–F": 2.18}, "neighbours": {"Na": "6 F (2 at 2.13 and 4 at 2.38 Å)", "Cu": "6 F (4 at 1.89 and 2 at 1.92 Å) [CuF₆ octahedron, angles 85 to 95°]", "Cd": "6 F (2 at 2.18, 2 at 2.22 and 2 at 2.28 Å) [CdF₆ octahedron, angles 76 to 99°]", "F1": "1 Na at 2.13 Å and 2 Cd at 2.18 Å", "F2": "1 Cu at 1.92 Å and 2 Cd at 2.28 Å", "F3": "1 Cu at 1.89 Å, 1 Cd at 2.22 Å and 1 Na at 2.38 Å"}, "shortest_distances_of_other_pairs_Å": {"Cd–Cd": 3.36, "Na–Cu": 3.4, "Cu–Cd": 3.86, "Na–Cd": 3.87}, "lowest_mixture_of_other_formulas": [{"formula": "CdF2", "space_group": "Fm-3m", "share_of_atoms": 0.5, "formation_energy_eV_per_atom": -2.495, "structure_is_from": "the Materials Project"}, {"formula": "NaCuF4", "space_group": "Cmc2_1", "share_of_atoms": 0.5, "formation_energy_eV_per_atom": -2.153, "structure_is_from": "our own calculations"}], "energy_above_that_mixture_meV_per_atom": 33}, "notes_on_the_results": {"notes": ["Through its 6 F, Na shares edges with 2 Cu, and corners with 8 Cd. Through its 6 F, Cu shares edges with 2 Na, and corners with 8 Cd. Through its 6 F, Cd shares edges with 2 Cd, and corners with 4 Na and 4 Cu.", "Without a U, the gap in r²SCAN of a compound with moments on an open d shell can be several times too narrow."]}, "run_times": {"relaxation_and_ground_state": ["The learned potential PET-MAD, first guess at the structure, which DFT may not use (12 atoms): 7 s on 4 vCPUs (AMD EPYC).", "r²SCAN single point, 9 runs: from 6 s (12 atoms, 32 k-points, light settings) to 22 s (12 atoms, 256 k-points, spin-polarised) on 4 vCPUs (Intel Xeon), summing to 2.0 min.", "r²SCAN single point (24 atoms, 128 k-points, spin-polarised): 16 s on 16 vCPUs (Intel Xeon).", "r²SCAN relaxation (12 atoms, 96 k-points, spin-polarised, 7 steps): 9 s on 16 vCPUs (Intel Xeon).", "r²SCAN single point with band energies, 2 runs (24 atoms, 128 k-points, spin-polarised): 33 s (bands at 70 k-points) and 39 s (bands at 38 k-points) on 16 vCPUs (Intel Xeon).", "Together these used 34 vCPU-minutes."]}}